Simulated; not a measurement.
{"material": "ZrO2 with Y on 12.5% of the cation sites, Ge on 6.25% of the cation sites and compensating vacancies on 3.12% of the O sites, stress-free", "series": ["Fluorite oxides with 4 Y on cation sites, 2 Ge on cation sites and 2 anion vacancies, in a cell of 32 formula units, stress-free: the host changes", "ZrO2 with 4 X on cation sites, 2 Ge on cation sites and 2 anion vacancies, in a cell of 32 formula units, stress-free: the element X changes", "ZrO2 with 4 Y on cation sites, 2 X on cation sites and 2 anion vacancies, in a cell of 32 formula units, stress-free: the element X changes", "ZrO2 with 2n Y on cation sites, n Ge on cation sites and n anion vacancies, in a cell of 32 formula units, stress-free: the number n changes"], "method": "Plane-wave PAW DFT in our DFT code, with static nuclei, in a neutral periodic cell of 32 formula units, Zr26Y4Ge2O62. Structures were searched with the learned potential PET-MAD, which also proposed the steps, and relaxed on r²SCAN+rVV10's forces at the k-point (¼, ¼, ¼). Values in r²SCAN, PBEsol and LDA are each relaxed again in that functional, on its own lattice, and HSE06's are single points on the r²SCAN+rVV10 structures. Energies, gaps and charges are taken on four k-points that include Γ, after a search for lower electronic states, which also tries spin in the main method, and in the others if the gap is narrow. A gap is between the last filled and the first empty level there, a defect's included. The smooth cutoff is centred at 570 eV, or 510 eV in HSE06. The cell's edges are free and its angles held. The polar phase's long axis is a, its polar and spacer layers alternate along b, and its polar axis is c. Space groups are those of the pure oxides. The starting state was tested for a plateau by relaxing its atoms further, towards 0.001 eV/Å, and then its cell if they moved, and any fall of over 0.5 meV per formula unit was kept. The reversed states and any minimum on a route weren't tested so. The cations are in one fixed quasi-random arrangement. Coordinations are Hoppe's effective ones, with their weighted bond lengths. The dopants' and vacancies' sites aren't searched again in the reversed state, so it can differ in energy. Uniform reversal is a climbing elastic band on which the rows of anions along c are held in step, as is the ions' net shift along a and b. The atoms are otherwise free. A barrier is its top over the starting state. That top wasn't tested for a second unstable direction, so a lower way may lie beside it. The polarisation is half the charge that a reversal moves along c, by Berry phases. Those phases, and the images' and the reversed state's energies, are at (¼, ¼, ¼). The steepest slope is the field along c at which the band's own path would run downhill throughout. Nothing is relaxed in a field, so it only estimates the intrinsic coercive field. Real films switch by nuclei and moving walls, at lower fields.", "known_errors": ["The checks against measurements give mean differences, for r²SCAN+rVV10 unless another method is named. Our marks were set beforehand. A value's is in brackets, and changes between compositions or stresses have to be within 50% of their size, with 80% going the right way.", "The polarisation by the tetragonal route, against spontaneous ones inferred from Y-doped HfO2 films: 12% off on 3 values (mark 20%). This met our marks.", "That polarisation, against √3 times the remanent one of (111) HfO2 films with Ce, Y or Zr: 2.1 times as large on 5 values (mark 20%); the changes are 46% off; 2 of 2 go the right way. This missed our marks. A remanent value counts only the part of a film that is polar and switches.", "The steepest slope of a uniform reversal's energy against its polarisation, on the route where it's least, against the coercive fields along c of (111) HfO2 films with Ce, Y or Zr: 7.7 times as large on 5 values (mark 50%). This missed our marks. Films switch by nuclei and moving walls.", "Barriers have no measured values. Other dopants weren't checked, nor the effects of vacancies or strain.", "VASP's r²SCAN+rVV10 differs by 4% on 22 barriers (of 74 meV per formula unit on average).", "In undoped crystals, on 24 barriers (of 106 meV per formula unit on average), the differences from the RPA are 5% for r²SCAN+rVV10, 7% for r²SCAN, 5% for PBEsol, 9% for LDA and 12% for HSE06.", "The free path is searched twice, the second time harder, and the lower sound one is kept. ", "Our DFT code warns that the Berry phases' mesh is coarse, but 2×2×4 k-points changed 15 polarisations by 0.3% at most.", "Another quasi-random arrangement of the dopants changed 48 uniform barriers by 11% on average, and 37 meV per formula unit at most."], "doubts": ["Some of these results are doubtful; see the notes after them."], "starting_state": {"r²SCAN+rVV10": {"a_b_c_A": [5.256, 5.102, 5.126], "volume_per_cation_site_A3": 34.37, "by_element": {"Y": {"coordination": 6.9, "bond_A": 2.286, "bader_charge_e": 2.26}, "Zr": {"coordination": 6.4, "bond_A": 2.136, "bader_charge_e": 2.68}, "Ge": {"coordination": 4.4, "bond_A": 1.826, "bader_charge_e": 2.47}, "O": {"coordination": 3.1, "bond_A": 2.11, "bader_charge_e": -1.35}}, "mean_anion_shifts_from_fluorite_A": {"tetragonal_along_a": 0.297, "polar_along_c": 0.226, "antipolar_along_c": 0.213}}, "gap_eV": {"r²SCAN+rVV10": 4.2, "HSE06": 5.3}}, "uniform_reversal": {"by the tetragonal structure": {"motion": "The threefold oxygens go back through their fluorite sites, and the same layers end polar.", "no_band_to_a_reversed_state": "In r²SCAN+rVV10 the reversed state relaxed to a structure nearer to the tetragonal phase. It ended 0.29 Å rms from the pure tetragonal phase, with 1 atom over 0.7 Å from its sites, and 18% of the way to the polar phase.", "r²SCAN+rVV10": {"tetragonal_minimum": "a distorted one, in which only 56% of the Hf and Zr that could have eight bonds keep them", "anions'_mean_travel_against_the_cations_A": 0.234, "effective_charge_of_an_anion_over_that_travel_e": -2.02, "images": {"charge_switched_uC_per_cm2": [0.0, 5.8, 13.1, 20.7, 28.7, 36.6, 42.6], "energy_meV_per_formula_unit": [0.0, 4.6, 9.5, 4.8, -7.0, -21.7, -28.8], "largest_force_left_eV_per_A": 0.05}}, "top": {"r²SCAN+rVV10": {"a_b_c_A": [5.236, 5.109, 5.131], "volume_per_cation_site_A3": 34.31, "by_element": {"Y": {"coordination": 6.9, "bond_A": 2.287, "bader_charge_e": 2.26}, "Zr": {"coordination": 6.3, "bond_A": 2.136, "bader_charge_e": 2.69}, "Ge": {"coordination": 4.1, "bond_A": 1.808, "bader_charge_e": 2.46}, "O": {"coordination": 3.0, "bond_A": 2.107, "bader_charge_e": -1.35}}, "mean_anion_shifts_from_fluorite_A": {"tetragonal_along_a": 0.255, "polar_along_c": 0.145, "antipolar_along_c": 0.126}}, "gap_eV": {"r²SCAN+rVV10": 4.28, "HSE06": 5.37}}}, "with the layers changing roles": {"motion": "The spacer layers turn polar as the polar ones turn into spacers. Halfway is the Pbcn structure, or the tetragonal one where the antipolar shift vanishes.", "no_band_to_a_reversed_state": "In r²SCAN+rVV10 the reversed state relaxed to a structure nearer to the tetragonal phase. It ended 0.45 Å rms from the pure tetragonal phase, with 10 atoms over 0.7 Å from its sites, and 22% of the way to the antipolar phase."}, "across the cation planes": {"motion": "The threefold oxygens go on through a plane of cations, by the Pbcm structure. That moves charge the opposite way to the other two routes.", "no_band_to_a_reversed_state": "In r²SCAN+rVV10 the reversed state relaxed to a structure nearer to the tetragonal phase. It ended 0.33 Å rms from the pure tetragonal phase, with 3 atoms over 0.7 Å from its sites, and 18% of the way to the antipolar phase."}}, "notes_on_the_results": {"doubts": ["The cell that is listed as the polar phase is strongly distorted, and lies 25% of the way to the tetragonal phase. The other energies count from it."]}, "run_times": ["tighter r²SCAN+rVV10 relaxations of the phases in our DFT code, 11 runs (94 atoms): 51 to 89 s each on 8 vCPUs (AMD EPYC 9755).", "one route's r²SCAN+rVV10 relaxations and elastic bands in our DFT code, with starts and steps from PET-MAD, 3 runs (94 atoms): 342 to 1,073 s each on 8 vCPUs (AMD EPYC 9755).", "r²SCAN+rVV10 single points in our DFT code, with a search for lower electronic states and Bader charges (94 atoms): 1,091 s on 8 vCPUs (AMD EPYC 9755).", "the phases, bands and saddle relaxed again in r²SCAN, in our DFT code, with steps from PET-MAD (94 atoms): 139 s on 8 vCPUs (AMD EPYC 9755).", "tighter r²SCAN relaxations of the phases in our DFT code (94 atoms): 182 s on 8 vCPUs (AMD EPYC 9755).", "r²SCAN single points in our DFT code, with a search for lower electronic states (94 atoms): 349 s on 8 vCPUs (AMD EPYC 9755).", "the phases, bands and saddle relaxed again in PBEsol, in our DFT code, with steps from PET-MAD (94 atoms): 137 s on 8 vCPUs (AMD EPYC 9755).", "tighter PBEsol relaxations of the phases in our DFT code (94 atoms): 127 s on 8 vCPUs (AMD EPYC 9755).", "PBEsol single points in our DFT code, with a search for lower electronic states (94 atoms): 76 s on 8 vCPUs (AMD EPYC 9755).", "the phases, bands and saddle relaxed again in LDA, in our DFT code, with steps from PET-MAD (94 atoms): 177 s on 8 vCPUs (AMD EPYC 9755).", "tighter LDA relaxations of the phases in our DFT code (94 atoms): 126 s on 8 vCPUs (AMD EPYC 9755).", "LDA single points in our DFT code, with a search for lower electronic states (94 atoms): 59 s on 8 vCPUs (AMD EPYC 9755).", "HSE06 single points in our DFT code, with a search for lower electronic states (94 atoms): 38 s on one H100.", "r²SCAN+rVV10 single points in our DFT code, with a search for lower electronic states and Berry phases (94 atoms): 343 s on 8 vCPUs (AMD EPYC 9755).", "r²SCAN+rVV10 single points in our DFT code, with a search for lower electronic states (94 atoms): 255 s on 8 vCPUs (AMD EPYC 9755)."]}